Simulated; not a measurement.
{"formula": "Fr2PbI2Cl2", "space_group": "I4/mmm", "property": "band gap", "method": {"name": "HSE06, without phonons or spin–orbit coupling, but for the values that name the coupling", "program": "dft", "known_error": "In our tests on ten halides of Tl or Pb, HSE06 without spin–orbit coupling missed the measured gap by 0.3 eV on average, either way."}, "notes": ["The change that spin–orbit coupling makes to the gap is from HSE06 made self-consistent with it.", "If this is a halide perovskite, its gap with the coupling is far too narrow: in our tests by 0.5 eV with germanium, and in static cubic cells by 1.1 to 2.1 with tin and 1.5 with lead.", "Coordinates of k are in the reciprocal axes of the conventional cell.", "The remaining notes are on the crystal's structure and ground state.", "Nearly all the compounds of Fr from which the hull is built are copies of like elements' compounds, so a missing competing phase is likelier than usual."], "values": {"band_gap_eV": 3.13, "gap_type": "direct", "valence_top_at": "zone-boundary point k = (0.5, 0.5, 0)", "conduction_bottom_at": "zone-boundary point k = (0.5, 0.5, 0)", "least_direct_gap_eV": 3.13, "band_gap_with_spin_orbit_eV": 2.21, "least_direct_gap_with_spin_orbit_eV": 2.21}, "structure": {"cell": {"a": 5.673, "c": 19.113}, "sites": [["Fr", "4e", 0, 0, 0.3707], ["Pb", "2a", 0, 0, 0], ["I", "4e", 0, 0, 0.1677], ["Cl", "4c", 0, 0.5, 0]], "relaxed_in": "r²SCAN+rVV10", "starting_structure": "a guess, made by putting other elements into another crystal's structure, with its cell estimated from like compounds, by learned potentials and a fit to DFT's volumes"}, "ground_state": {"method": "r²SCAN+rVV10", "program": "dft", "energy_above_hull_meV_per_atom": 0, "band_gap_eV": 2.75, "band_gap_with_spin_orbit_eV": 1.86, "magnetic_order": "none"}, "run_times": {"this_property": ["HSE06 single point with band energies (7 atoms, 32 k-points, bands at 2 k-points): 15 s on 16 vCPUs (Intel Xeon).", "HSE06 single point (7 atoms, 16 k-points): 5 s on 16 vCPUs (AMD EPYC).", "HSE06+SOC single point (7 atoms, 16 k-points): 3.4 min on 32 vCPUs (Intel Xeon).", "Together these used 1.9 vCPU-hours."]}}